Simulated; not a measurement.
{"formula": "Cu2Mn3O8", "space_group": "C2", "property": "Bader charges", "method": {"name": "r²SCAN+U (U = 3 eV on Cu and 1.7 eV on Mn), with Bader's analysis of the density", "program": "our DFT code", "known_error": "In our tests on over 100 crystals, our DFT code's and VASP's mean charges of an element differed by 0.01 e in the median, and by about 0.3 e at most, in perchlorates, where our DFT code's match a calculation with all the electrons."}, "notes": ["A Bader charge is not an oxidation state: in a salt it's usually smaller, and in an alloy it also counts how the atoms share the space.", "Our own script averages the atoms' charges, and gives any maximum of the density on a bond between two like atoms of a non-metal or metalloid to those atoms.", "The remaining notes are on the crystal's structure and ground state.", "In our tests on ten oxides and oxychlorides of divalent Cu, the gap in r²SCAN with a U missed measured ones by 0.4 eV on average, and was from 1.0 too narrow to 0.4 too wide.", "r²SCAN+U can choose the wrong magnetic order, or give one to a crystal that really has none.", "Where Cu is beyond divalent, the gap and the moments can be false: r²SCAN with a U gave both to LaCuO₃, whose films are paramagnetic metals (Wang et al., arXiv:2504.07369, 2025).", "With a U, an order of the d orbitals can distort a crystal far more than it really does."], "caution": "The crystal's structure or ground state is in some doubt; see the notes after the results.", "values": {"mean_charges_e": {"Cu": 1.28, "Mn": 2.0, "O": -1.07}, "mean_basin_volumes_Å3": {"Cu": 10.2, "Mn": 6.6, "O": 11.5}}, "structure": {"cell": {"a": 10.034, "b": 5.726, "c": 4.808, "beta": 107.53}, "sites": [["Cu", "4c", 0.2254, 0, 0.6786], ["Mn", "2a", 0, 0.1744, 0], ["Mn", "2a", 0, 0.694, 0], ["Mn", "2b", 0, 0.4382, 0.5], ["O", "4c", 0.1038, 0.4362, 0.9017], ["O", "4c", 0.1062, 0.9362, 0.9193], ["O", "4c", 0.1109, 0.2122, 0.3897], ["O", "4c", 0.1145, 0.6625, 0.391]], "relaxed_in": "r²SCAN+U (U = 3 eV on Cu and 1.7 eV on Mn)", "starting_structure": "a calculated one from the Alexandria database"}, "ground_state": {"method": "r²SCAN+U", "program": "our DFT code", "energy_above_hull_meV_per_atom": 32, "magnetic_order": "ferrimagnetic"}, "notes_on_the_results": {"notes": ["The remaining notes are on the crystal's structure and ground state.", "The crystal's relaxation moved far from the starting structure.", "The crystal's relaxation began in space group C2/m with 13 atoms in the primitive cell, and didn't keep that symmetry.", "Another structure of this formula, a measured one (COD 2106773) in space group C2/m, lies 27 meV per atom below the crystal."]}, "run_times": {"this_property": ["Our DFT code, r²SCAN+U single point with Bader charges (13 atoms, 320 k-points, spin-polarised): 44 s on 16 vCPUs (AMD EPYC)."]}}